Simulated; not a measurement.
{"formula": "Li2SrUCl8", "space_group": "Cmmm", "property": "refractive index and optical absorption", "method": {"name": "r²SCAN+U by independent particles, moved to HSE06's gap, without excitons, local fields, phonons or spin–orbit coupling", "program": "dft", "known_error": "We have no test on magnets, and in our tests on 54 other crystals with direct gaps over 1.2 eV, it missed the refractive index measured below the gap by 3% on average."}, "notes": ["In a magnet one shift for all transitions is crude, and those within an ion's own shell, which colour many such crystals, are missing. Its magnetic order, with its orbitals, has less symmetry than the given structure, and so adds to any difference between polarisations. Domains, or warmth, would average that part out. With uranium, spin–orbit coupling could lower the edge by anything from almost nothing to about 1.2 eV, and no value from this spectrum is corrected for that. If p, d or f levels of uranium form a band edge, spin–orbit coupling mixes them, which can brighten a weak or forbidden transition, though not one that parity forbids, and can shrink the spread between polarisations. r²SCAN+U misplaces the f levels of uranium, so the transitions from or to them are unreliable.", "Spin–orbit coupling, which is left out, splits a partly filled f shell, and may change the gap and this spectrum markedly.", "The onsets share the error of HSE06's gap. We have no test on such magnets, and in our tests on four magnetic dioxides of actinides HSE06 missed the measured gap by 0.3 eV on average.", "Coordinates of k are in the reciprocal axes of the conventional cell.", "The remaining notes are on the crystal's structure and ground state.", "The ground state's moments on uranium are the spins alone, without the orbital moments that spin–orbit coupling brings. The real moments on uranium, and their order, may be quite different, or they may vanish.", "In our tests on UO₂, CeO₂ and CeF₃, the gap in r²SCAN+U was about 1 to 3 eV too narrow (against the measured gaps in Chen and Kaltsoyannis, J. Phys. Chem. C 126, 11426, 2022; Lukens et al., Chemical Science, 2023; and Itoh et al., Journal of Luminescence, 2009).", "With spin–orbit coupling a gap in r²SCAN+U is usually too narrow, so it needn't be nearer the real one than the gap without.", "r²SCAN+U can choose the wrong magnetic order, or give one to a crystal that really has none."], "caution": "Some of these results are doubtful; see the notes after them.", "values": {"refractive_index_at_long_wavelengths": 1.69, "electronic_permittivity": 2.86, "refractive_index_at_589_nm": 1.72, "refractive_index_at_589_nm_by_polarisation": {"along a": 1.69, "along b": 1.75, "along c": 1.72}, "birefringence_at_long_wavelengths": 0.061, "birefringence_at_589_nm": 0.069, "abbe_number": 36, "onset_of_direct_absorption_at_1_per_μm_eV": 4.39, "onset_above_band_gap_eV": 1.1, "onset_of_direct_absorption_at_10_per_μm_eV": 4.94, "direct_absorption_at_589_nm_per_μm": 0, "efficiency_of_an_ideal_solar_cell_0.5_μm_thick_by_direct_absorption_percent": 0.2}, "structure": {"cell": {"a": 8.372, "b": 9.06, "c": 8.757}, "sites": [["Li", "4k", 0, 0, 0.1881], ["Sr", "2b", 0.5, 0, 0], ["U", "2c", 0.5, 0, 0.5], ["Cl", "4i", 0, 0.1879, 0], ["Cl", "4j", 0, 0.2178, 0.5], ["Cl", "8o", 0.2877, 0, 0.2688]], "relaxed_in": "r²SCAN+U (U = 1 eV on uranium)", "starting_structure": "a calculated one from the Alexandria database"}, "ground_state": {"method": "r²SCAN+U", "program": "dft", "energy_above_hull_meV_per_atom": 52, "magnetic_order": "ferromagnetic", "kind_of_order_is_decided_in_this_method": false}, "notes_on_the_results": {"notes": ["Every transition is moved up by 1.36 eV, which makes the least direct gap 3.30 eV, as in HSE06. That is also its band gap, to within 0.02 eV.", "The transition across r²SCAN+U's least direct gap, at a point near k = (0, 0.54, 0.1), is forbidden or nearly so: its Kane energy 2|p|²/m is under 0.01 eV. No transition at that point up to 3.0 eV higher has a mean Kane energy of 1 eV.", "Direct absorption that is under 1 per μm, but can still matter in a thick piece, begins at the least direct gap of 3.30 eV.", "Some polarisation reaches 1 per μm at 4.26 eV, and at 4.48 eV all of them do, a spread of 0.22 eV. By axis, it is first reached at 4.26 eV along a, 4.43 eV along b and 4.29 eV along c. In between, the strongest absorption falls back to 1.4 per μm, at 4.38 eV.", "Up to 10 eV, the mean ε₂, smoothed by 0.1 eV, has 5 peaks, of which the lowest in energy and the most prominent are 0.56 at 5.0 eV, 1.2 at 6.0 eV, 3.3 at 8.2 eV and 2.6 at 9.4 eV.", "The order of its spins splits polarisations that the given structure makes alike, so the spread of the onsets is unsure, and the birefringence may owe something to that order.", "The remaining notes are on the crystal's structure and ground state.", "The magnetic order is undecided, since the lowest states are too close to rank with confidence.", "An order of the f orbitals strains the crystal by up to 0.4% and shifts atoms by up to 0.01 Å, which is averaged out in the structure that is given."]}, "run_times": {"this_property": ["HSE06 single point with band energies, 2 runs (12 atoms, 30 k-points, bands at 6 k-points, spin-polarised): 6.6 to 23 min each on 16 vCPUs (Intel Xeon).", "PBEsol+U single point, 2 runs (12 atoms, 8 k-points, spin-polarised): 17 to 37 s each on 4 vCPUs (Intel Xeon).", "PBEsol+U search for the lowest filling of the orbitals (12 atoms, 8 k-points, spin-polarised, light settings): 3.0 min on 4 vCPUs (Intel Xeon).", "r²SCAN+U single point with independent-particle optics, 2 runs (12 atoms, 108 k-points, spin-polarised): 46 s (1 k-point for the optics, 40 empty bands) and 9.1 min (77 empty bands, k·p interpolation between the k-points) on 16 vCPUs (Intel Xeon).", "Together these used 11 vCPU-hours."]}}